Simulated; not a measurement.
{"formula": "LiPuClF4", "space_group": "C2/m", "property": "refractive index and optical absorption", "method": {"name": "r²SCAN by independent particles, moved to HSE06's gap, without excitons, local fields, phonons or spin–orbit coupling", "program": "dft", "known_error": "We have no test on magnets, and in our tests on 54 other crystals with direct gaps over 1.2 eV, it missed the refractive index measured below the gap by 3% on average."}, "notes": ["In a magnet one shift for all transitions is crude, and those within an ion's own shell, which colour many such crystals, are missing. With Pu, spin–orbit coupling could lower the edge by anything from almost nothing to about 1.2 eV, and no value from this spectrum is corrected for that. If p, d or f levels of Pu form a band edge, spin–orbit coupling mixes them, which can brighten a weak or forbidden transition, though not one that parity forbids, and can shrink the spread between polarisations. r²SCAN misplaces the f levels of Pu, so the transitions from or to them are unreliable.", "Spin–orbit coupling, which is left out, splits a partly filled f shell, and may change the gap and this spectrum markedly.", "The onsets share the error of HSE06's gap. We have no test on such magnets, and in our tests on four magnetic dioxides of actinides HSE06 missed the measured gap by 0.3 eV on average.", "The remaining notes are on the crystal's structure and ground state.", "A partly filled 5f shell has several states in r²SCAN, and a calculation can end in one that is up to 0.1 eV per atom above the lowest, with another gap and another ranking of the magnetic orders.", "r²SCAN puts the filled 5f levels of plutonium too high and the empty ones too low, so the real gap may be much wider than r²SCAN's, as it was by 1.5 to 2 eV in our tests of three dioxides.", "With spin–orbit coupling a gap in r²SCAN is usually too narrow, so it needn't be nearer the real one than the gap without.", "r²SCAN can choose the wrong magnetic order, or give one to a crystal that really has none."], "caution": "The crystal's structure or ground state is in some doubt; see the notes after the results.", "structure": {"cell": {"a": 10.179, "b": 7.107, "c": 6.877, "beta": 106.91}, "sites": [["Li", "4i", 0.1336, 0, 0.2799], ["Pu", "4i", 0.2677, 0, 0.8785], ["Cl", "4i", 0.491, 0, 0.228], ["F", "4i", 0.0523, 0, 0.8171], ["F", "4i", 0.2055, 0, 0.5556], ["F", "8j", 0.208, 0.186, 0.1416]], "relaxed_in": "r²SCAN", "starting_structure": "a calculated one from the Alexandria database"}, "values": {"refractive_index_at_long_wavelengths": 1.68, "electronic_permittivity": 2.81, "refractive_index_at_589_nm": 1.73, "refractive_index_at_589_nm_by_polarisation": {"along b": 1.6, "at 3° from c": 1.72, "nearly perpendicular to the bc plane": 1.86}, "birefringence_at_long_wavelengths": 0.197, "birefringence_at_589_nm": 0.26, "abbe_number": 12, "onset_of_direct_absorption_at_1_per_μm_eV": 2.87, "onset_above_band_gap_eV": 0.02, "onset_of_direct_absorption_at_10_per_μm_eV": 3.19, "direct_absorption_at_589_nm_per_μm": 0, "efficiency_of_an_ideal_solar_cell_0.5_μm_thick_by_direct_absorption_percent": 5.9}, "ground_state": {"method": "r²SCAN", "program": "dft", "energy_above_hull_meV_per_atom": 9, "magnetic_order": "antiferromagnetic"}, "notes_on_the_results": {"notes": ["Every transition is moved up by 1.15 eV, which makes the least direct gap 2.85 eV, as in HSE06. That is also its band gap.", "The transition across r²SCAN's least direct gap is forbidden or nearly so: its Kane energy 2|p|²/m is under 0.01 eV. No transition at that point up to 3.0 eV higher has a mean Kane energy of 1 eV.", "Some polarisation reaches 1 per μm at 2.85 eV, and at 2.98 eV all of them do, a spread of 0.13 eV. The first polarisation lies nearly perpendicular to the ab plane and the last along b, 90° apart.", "Up to 10 eV, the mean ε₂, smoothed by 0.1 eV, has 7 peaks, of which the lowest in energy and the most prominent are 0.88 at 3.2 eV, 1.2 at 4.5 eV, 1.5 at 8.0 eV and 1.7 at 9.6 eV.", "Sunlight (AM1.5G) offers 2.7 mA/cm² above the band gap of 2.85 eV, of which a film 500 nm thick on a mirror, with no reflection at its front, absorbs 2.5. With only the radiative loss of a perfect absorber with that gap, a film's efficiency would be 5.9%.", "The remaining notes are on the crystal's structure and ground state.", "The ground state's moments on plutonium are the spins alone, without the orbital moments that spin–orbit coupling brings. The real moments on plutonium, and their order, may be quite different, or they may vanish."]}, "run_times": {"this_property": ["HSE06 single point with band energies, 2 runs (28 atoms, 18 k-points, bands at 7 k-points, spin-polarised): 10 to 14 min each on 16 vCPUs (Intel Xeon).", "PBEsol+U single point, 2 runs (28 atoms, 6 k-points, spin-polarised): 19 to 46 s each on 4 vCPUs (Intel Xeon).", "PBEsol+U search for the lowest filling of the orbitals (28 atoms, 6 k-points, spin-polarised, light settings): 1.9 min on 4 vCPUs (Intel Xeon).", "r²SCAN single point with independent-particle optics, 2 runs (28 atoms, 90 k-points, spin-polarised): 2.1 min (1 k-point for the optics, 91 empty bands) and 17 min (144 empty bands, k·p interpolation between the k-points) on 16 vCPUs (Intel Xeon).", "Together these used 12 vCPU-hours."]}}